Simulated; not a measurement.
{"formula": "CsPu2F7", "space_group": "Cmmm", "property": "magnetic ground state among collinear orders", "method": {"name": "r²SCAN+U (U = 1 eV on Pu)", "program": "dft", "known_error": "Our tests don't give its error for the magnetic order of a compound of Np or Pu, and it can choose the wrong order, or give one to a crystal that really has none."}, "notes": ["The moments are spins alone, and a site's is that within a sphere whose radius is about 0.4 of its atom's shortest bond.", "The values with spin–orbit coupling rest on a further run, with no atom moved and the spins started along c. All the others leave it out. A small change in an actinide's spin doesn't show that the coupling matters little.", "The moments on plutonium are the spins alone, without the orbital moment, which opposes the spin and is usually as large or larger. The real moments on plutonium, and their order, may be quite different, or they may vanish. With five 5f electrons plutonium's real moment is about 1 μB at most, and with six it is zero, so a larger spin here doesn't mean a larger real moment.", "With spin–orbit coupling a gap in r²SCAN+U is usually too narrow, so it needn't be nearer the real one than the gap without."], "caution": "Some of these results are doubtful; see the notes after them.", "structure": {"cell": {"a": 7.357, "b": 12.15, "c": 4.58}, "sites": [["Cs", "2a", 0, 0, 0], ["Pu", "4j", 0, 0.3095, 0.5], ["F", "2c", 0.5, 0, 0.5], ["F", "4i", 0, 0.2987, 0], ["F", "8q", 0.1867, 0.1484, 0.5]], "relaxed_in": "r²SCAN+U (U = 1 eV on Pu)", "starting_structure": "a calculated one from the Alexandria database"}, "values": {"magnetic_order": "antiferromagnetic", "kind_of_order_is_decided_in_this_method": true, "net_moment_μB_per_formula_unit": 0.0, "site_moments_μB": {"Pu": [4.4, -4.4]}, "with_spin_orbit": {"sizes_of_spin_moments_μB": {"Pu": 4.24}}, "without_it_on_the_same_k_points": {"sizes_of_spin_moments_μB": {"Pu": 4.4}}, "list_of_orders": [{"order": "the ground state's order (spins opposed in all of the Pu–Pu pairs at 3.95 Å, all at 4.58 Å and none at 4.63 Å)", "energy_meV_per_magnetic_atom": -3.3}, {"order": "spins opposed in all of the Pu–Pu pairs at 3.95 Å, all at 4.58 Å and all at 4.63 Å", "energy_meV_per_magnetic_atom": -3.1}, {"order": "spins opposed in half of the Pu–Pu pairs at 3.95 Å, all at 4.58 Å and none at 4.63 Å", "energy_meV_per_magnetic_atom": -2.5}, {"order": "spins opposed in half of the Pu–Pu pairs at 3.95 Å, all at 4.58 Å and all at 4.63 Å", "energy_meV_per_magnetic_atom": -2.3}, {"order": "parallel spins", "energy_meV_per_magnetic_atom": 0}]}, "ground_state": {"method": "r²SCAN+U", "program": "dft", "energy_above_hull_meV_per_atom": 51}, "notes_on_the_results": {"notes": ["By their coarse meshes of k-points, the list's energies can be several meV off.", "Spins are opposed in all of the Pu–Pu pairs at 3.95 Å and in all at 4.58 Å. The pairs that F bridges at over 140° are Pu–F–Pu at 4.58 Å (173°), all opposed; and Pu–F–Pu at 4.63 Å (180°), all parallel.", "This is the lowest state found from 12 collinear starts. The list's distances and energies, per Pu, are from rougher runs with fewer k-points, on the structure relaxed from parallel spins. With the full k-points, and relaxed only where that promised a gain, this state lies 3.3 meV per Pu below parallel spins. Relaxing this order promised next to no gain, so its structure is the one to which the parallel start relaxed. The list leaves out further states, from −1.6 up.", "The electrons with a U may settle in several states, and this is the lowest that a search found in this cell."]}}